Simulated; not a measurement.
{"formula": "BaInAl", "space_group": "C2/m", "property": "orbital make-up of the electronic states", "method": {"name": "r²SCAN, with Löwdin's projections of the states", "program": "our DFT code", "known_error": "In our tests on 61 crystals, our DFT code and VASP agreed within 0.05 eV on a centre and 1 point on a share nine times in ten, but another choice of orbitals often changes a share by 10 to 60% of itself, and typically moves a centre by 0.1 eV, or by 0.3 for an early metal's d and 0.7 for a metal's p."}, "notes": ["Our DFT code projects the states on free atoms' orbitals, made orthogonal by Löwdin's method, and our own script averages over energy, so counts and shares are approximate.", "A shell's centre is the mean energy of the middle 80% of its filled states, over all its element's atoms, and its marks are the means around their 10% and 90% points. Its count includes its share of the bonds, so a formally empty shell has one too.", "Energies are from the Fermi level, and states are counted down to −17 eV. A shell may have gaps between its marks, so its centre is a mean and needn't be a level. Weight in a distant band can pull a mark far out, and the centre too.", "Densities of states are of both spins, and are converged to about 5%, except beside narrow peaks and in dips. Those at the Fermi level are averaged over about 0.1 eV, so beside a steep edge they take in its tail.", "The rest of the states lies in shells that aren't named, such as most elements' outer s, or in no orbital, as between the atoms. Most metals' empty p shells aren't projected on, so their neighbours' counts and shares take in part of that weight.", "The empty d shell of Ba is projected on for the shares, and not for the counts.", "The d shell of Ba is wide enough to take in part of the neighbours' states, so its weight at the Fermi level can be too high.", "These states are calculated without spin–orbit coupling, which would split Ba 5p and In 5p."], "structure": {"cell": {"a": 11.757, "b": 5.106, "c": 8.259, "beta": 133.55}, "sites": [["Ba", "4i", 0.2484, 0, 0.1923], ["In", "4i", 0.4224, 0, 0.7551], ["Al", "4i", 0.0697, 0, 0.4183]], "relaxed_in": "r²SCAN", "starting_structure": "a calculated one from the Alexandria database"}, "values": {"filled_shells": {"Ba 5p": {"electrons_per_atom": 5.9, "centre_eV": -14.19, "lower_mark_eV": -14.5, "upper_mark_eV": -13.6}, "In 5s": {"electrons_per_atom": 1.2, "centre_eV": -5.78, "lower_mark_eV": -7.5, "upper_mark_eV": -2.9}, "In 5p": {"electrons_per_atom": 2.5, "centre_eV": -2.36, "lower_mark_eV": -7.2, "upper_mark_eV": -0.8}, "Al 3p": {"electrons_per_atom": 2.5, "centre_eV": -2.38, "lower_mark_eV": -7.0, "upper_mark_eV": -0.8}}, "states_at_the_fermi_level_per_eV_per_atom": 0.13, "mean_states_per_eV_per_atom_in_ranges_from_the_fermi_level": {"−1.5 to 0 eV": 0.48, "−0.3 to 0 eV": 0.15, "0 to 0.3 eV": 0.13, "0 to 1.5 eV": 0.65}, "shares_at_the_fermi_level_percent": {"Ba 5d": 30, "Al 3p": 26, "In 5p": 25, "In 5s": 8, "the rest": 12}, "states_at_the_fermi_level_per_eV_per_atom_of_its_element": {"Ba 5d": 0.12, "In 5s": 0.031, "In 5p": 0.099, "Al 3p": 0.11}}, "ground_state": {"method": "r²SCAN", "program": "our DFT code", "energy_above_hull_meV_per_atom": 10, "magnetic_order": "none"}, "notes_on_the_results": {"notes": ["Within 1.5 eV of the Fermi level the density of states, per eV and atom and averaged over about 0.1 eV, is highest (1.04) at +0.85 eV. Within 1.5 eV of the Fermi level it is lowest (0.12) at +0.10 eV."]}, "run_times": {"this_property": ["Our DFT code, r²SCAN single point with density of states, 2 runs (6 atoms, 8×8×8 k-mesh, 15×15×15 k-mesh for the density of states): 33 to 35 s each on 16 vCPUs (AMD EPYC).", "Of these, the runs added for the analysis of the shells (methods run: r²SCAN) used 9.3 vCPU-minutes.", "Of these, the runs added for the analysis of the Fermi level (methods run: r²SCAN) used 8.8 vCPU-minutes.", "A calculation may also rest on runs that weren't added for it."]}}